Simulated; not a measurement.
{"material": "amorphous Hf₉₀Al₅La₅ oxynitride with 50% N", "nominal_atomic_percent": {"Al": 1.95, "Hf": 35.16, "La": 1.95, "N": 30.47, "O": 30.47}, "how_its_cells_were_made": "The learned potential PET-MAD-S 1.6 cooled 6 melts of about 100 atoms (starting temperature 4400 to 4500 K) at 96 to 99 K/ps, with its pressure corrected to DFT's, to 45% of their starting temperature, and then to 300 K in a few ps. VASP, in r²SCAN+rVV10 without spin, then relaxed each glass's atoms and volume at 0 K. Springs kept the hot anions from pairing. So fast a quench leaves more disorder than a real glass has, and the composition may really crystallise or unmix.", "cell": "Number 6 of 6. One cell's values scatter about the glass's.", "atoms_in_the_cell": {"Al": 2, "Hf": 35, "La": 2, "N": 30, "O": 31}, "structure": {"method": "A learned potential's quench, last relaxed in r²SCAN+rVV10 by our DFT code.", "cubic_cell_side_angstrom": 10.849, "positions_angstrom": {"Al": [[1.93, 6.82, 2.22], [10.28, 6.47, 5.63]], "Hf": [[4.47, 1.57, 6.69], [10.46, 7.56, 0.69], [8.57, 8.26, 8.13], [2.23, 9.61, 1.39], [1.34, 1.72, 1.37], [0.47, 9.39, 4.11], [0.77, 4.42, 3.19], [4.03, 2.85, 0.96], [7.0, 2.12, 3.03], [5.19, 9.7, 7.75], [1.87, 1.67, 4.35], [6.07, 4.95, 10.84], [1.38, 4.09, 6.88], [7.18, 3.77, 5.95], [10.82, 10.14, 9.85], [9.87, 2.0, 8.0], [0.58, 7.06, 8.33], [9.84, 1.37, 4.95], [7.96, 9.52, 2.63], [4.52, 0.15, 3.72], [6.33, 7.58, 5.56], [0.88, 4.68, 10.45], [7.2, 0.09, 5.85], [3.12, 7.44, 9.93], [6.3, 7.88, 10.27], [1.58, 10.06, 7.08], [3.12, 7.23, 5.99], [5.01, 7.78, 2.39], [8.84, 5.18, 8.79], [4.11, 4.56, 8.26], [4.98, 10.79, 0.61], [8.87, 2.56, 0.53], [2.53, 1.45, 9.15], [7.79, 10.63, 10.47], [6.64, 2.5, 8.87]], "La": [[4.04, 4.41, 4.08], [8.05, 5.78, 3.07]], "N": [[10.34, 6.17, 9.93], [2.2, 5.67, 9.12], [9.2, 8.99, 10.26], [5.53, 3.49, 7.09], [1.26, 8.53, 10.37], [0.93, 8.37, 2.35], [3.03, 0.7, 0.28], [8.29, 3.39, 7.65], [7.87, 2.01, 4.92], [5.16, 1.49, 2.14], [6.13, 0.98, 10.22], [0.85, 0.29, 5.47], [3.42, 0.09, 7.83], [5.04, 10.5, 5.65], [9.56, 6.53, 7.33], [4.83, 7.83, 6.92], [9.1, 1.2, 9.75], [4.96, 3.5, 9.87], [3.36, 7.3, 1.16], [6.27, 0.89, 7.49], [2.88, 2.93, 7.7], [2.51, 3.14, 2.43], [0.81, 0.69, 8.52], [0.65, 5.68, 1.47], [4.18, 9.59, 2.31], [6.63, 9.37, 1.0], [7.48, 8.96, 6.49], [7.77, 3.91, 10.31], [7.51, 6.68, 9.16], [2.1, 0.24, 2.95]], "O": [[0.1, 2.32, 3.38], [4.52, 9.0, 9.83], [8.22, 3.53, 2.22], [10.73, 3.09, 0.75], [0.03, 3.81, 8.65], [6.71, 10.83, 3.69], [10.78, 2.75, 6.24], [4.54, 7.03, 4.26], [2.36, 8.13, 7.84], [6.3, 3.83, 4.0], [7.28, 5.81, 5.45], [8.96, 7.78, 2.04], [6.92, 9.38, 8.99], [9.5, 10.48, 3.79], [6.84, 8.08, 3.59], [1.05, 6.17, 6.43], [6.38, 6.67, 1.17], [2.14, 5.92, 3.7], [5.08, 4.4, 1.65], [10.19, 7.99, 4.86], [10.69, 9.02, 7.92], [10.06, 5.22, 4.33], [3.86, 1.93, 4.77], [2.03, 8.81, 5.34], [0.4, 10.85, 0.84], [1.81, 3.74, 4.94], [8.16, 0.86, 1.54], [9.14, 0.58, 6.73], [4.89, 6.28, 9.7], [3.42, 5.27, 6.42], [2.21, 3.01, 10.61]]}}, "density": {"method": "The volume that VASP's r²SCAN+rVV10 gave after the learned potential's quench.", "known_error": "It was 4% from the measured density (root mean square) in 45 oxide glasses and dense films.", "g_per_cm3": 9.75}, "thermal_conductivity": {"method": "Calculated by the harmonic theory of Allen and Feldman, in r²SCAN+rVV10 without spin, by our plane-wave PAW DFT code. That relaxed the cell's atoms again at its volume, to 0.003 eV/Å, and found its force constants by perturbation theory, at 500 eV and Γ. They were interpolated to 4×4×4 wavevectors, with the long-ranged forces of the Born charges. A mode's diffusivity sums its couplings to the others by the heat flux, and we gave that sum's delta function a Gaussian's standard deviation of 1.1 meV, which is four spacings of the lower half of the modes. The modes have Bose–Einstein statistics, and the structure is frozen at every temperature. Anharmonicity, the long free paths of sound waves, any electrons' heat and a film's interfaces are left out.", "known_error": "It usually reads low, and it failed its check on films. For about 55 bulk oxide glasses at room temperature, it gave a median 0.8 of the measured value, and 0.65 to 1.1 for eight in ten. About a quarter of those were measured as diffusivities, which we multiplied by our own heat capacities. For 19 oxide and nitride films the median was 0.8 too, but that range was 0.5 to 1.6, and it predicted the changes between one laboratory's films no better than assuming none. In–Zn and In–Ga–Zn oxides read 0.45 to 0.75, and no oxide of Hf or Zr could be checked. Other temperatures are nearly unchecked, and the cold values can be much lower still, as Si₃N₄'s was at 100 K.", "at_300_k_w_per_m_k": 0.829, "along_x_y_and_z_at_300_k_w_per_m_k": [0.84, 0.833, 0.814], "by_temperature_w_per_m_k": {"100 K": 0.414, "150 K": 0.563, "200 K": 0.679, "250 K": 0.766, "300 K": 0.829, "400 K": 0.908, "500 K": 0.952, "600 K": 0.979}}, "dielectric_response": {"method": "Perturbation theory in r²SCAN+rVV10 by our DFT code, on a shifted 2×2×2 mesh, with the ions' part from the harmonic modes at Γ. One soft mode can dominate that part in a cell.", "known_error": "These weren't themselves checked against measurements. In 356 oxide cells both constants were a median 2% above those of a method in VASP, whose static constant erred by about 25% against measured oxides. That one was 1.6 to 1.8 times too high for five of nine films with much La or Zr, and only 0.4 to 0.6 of the four highest measured constants, those of Nb₂O₅, SrTa₂O₆, LaLuO₃ and a bismuth borate.", "electronic_dielectric_constant": 5.99, "static_dielectric_constant": 26.0, "mean_born_charges_e": {"Al": 2.85, "Hf": 4.85, "La": 4.68, "N": -3.31, "O": -2.75}}, "run_times": ["r²SCAN+rVV10 relaxation, perturbation theory with a field and Allen–Feldman sums in our DFT code (100 atoms): 1,027 s on 16 vCPUs (AMD EPYC)."]}